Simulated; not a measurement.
{"material": "amorphous Si₅₆Li₂₉Y₁₅ oxide", "family": "silicate glasses and oxynitrides", "design": {"base": "Si", "second": "Y", "second_percent": 15, "third": "Li", "third_percent": 29, "fourth": null, "fourth_percent": 0, "nitrogen": 0}, "nominal_atomic_percent": {"Li": 11.65, "O": 59.84, "Si": 22.49, "Y": 6.02}, "method": "One cell of this glass, which learned potentials quenched from the melt and DFT then relaxed. One cell's values scatter about the glass's. Springs kept the hot anions from pairing. So fast a quench leaves more disorder than a real glass has, and the composition may really crystallise or unmix. VASP then calculated the cells in r²SCAN+rVV10 at one k-point, without spin. A cell counts as relaxed if no force is over 0.15 eV/Å. A learned potential proposes how the ions follow a strain or a field, and directions in which it slides are pinned. That can leave one cell's modulus a fifth too high. The moduli are Voigt's averages, an upper bound. Neighbours are counted within 1.32 times the cation's usual distance to its three nearest anions, and their means are over the cations. The mean bond length averages each kind of bond's median. The formation energy is from the elements' crystals and molecules, whose runs had their own cutoff and k-meshes, with no correction. The electrons' responses are plain r²SCAN's. The spectrum is of independent electrons on a finer mesh, with the empty bands raised by HSE06's shift. Tauc's line is fitted where α is 30,000 to 200,000 per cm, and no gap is given where it ends well below the cells' lowest transitions. The index is at 633 nm, from ε∞ in a finite field, with that spectrum's dispersion.", "check_against_measurements": {"summary": "Against measurements on dense films and bulk glasses of oxides and oxynitrides, this method's mean error, and its root-mean-square error in a change, were: density 1% low and 5% (45 cases); Young's modulus 18% low and 21% (29 cases); index 1% high and 3% (34 cases); dielectric constant κ 3% low and 37% (76 cases); Tauc gap 13% low and 23% (31 cases, and 1 with no value). Over amorphous materials of all sorts, they were 1% high and 2% for 50 bond lengths, and 1% high and 13% for 53 coordination numbers. No formation energy or thermal conductivity was compared.", "properties": {"density": {"bar": "met", "least_change_taken_as_resolved": "12%"}, "Young's modulus": {"bar": "missed, with an error in a change of 21% (23% among films), against a bar of 11% and 64% for predicting no change", "least_change_taken_as_resolved": "26%"}, "refractive index": {"bar": "missed, with an error in a change of 4.1% among films, against a bar of 3.5% and 19% for predicting no change", "least_change_taken_as_resolved": "7%"}, "dielectric constant κ": {"bar": "missed, with an error in a change of 37% (45% among films), against a bar of 15% and 90% for predicting no change", "least_change_taken_as_resolved": "57%"}, "Tauc gap": {"bar": "missed, with an error in a change of 23%, against a bar of 9% and 39% for predicting no change", "least_change_taken_as_resolved": "26%"}, "mean bond length": {"bar": "missed, with an error in a change of 2.7% among films, against a bar of 2% and 22% for predicting no change", "least_change_taken_as_resolved": "4%"}, "mean coordination number": {"bar": "missed, with an error in a change of 13% (15% among films), against a bar of 10% and 69% for predicting no change", "least_change_taken_as_resolved": "17%"}}}, "atoms_in_the_cell": {"Li": 12, "O": 61, "Si": 23, "Y": 6}, "density_g_per_cm3": 2.889, "youngs_modulus_gpa": 72.751, "mean_coordination": 4.317, "mean_bond_length_angstrom": 1.865, "formation_energy_ev_per_atom": -3.001, "static_dielectric_constant": 6.657, "refractive_index": 1.607, "tauc_gap_ev": 6.5, "bulk_modulus_gpa": 56.227, "shear_modulus_gpa": 28.322, "electronic_dielectric_constant": 2.546, "hse06_gap_between_levels_at_gamma_ev": 5.465, "failures": [], "structure_from_the_learned_potential": {"cubic_cell_side_angstrom": 10.929, "positions_angstrom": {"Li": [[10.236, 8.735, 2.421], [10.224, 6.462, 6.421], [6.435, 4.214, 8.659], [8.261, 9.597, 0.489], [10.009, 2.855, 1.616], [3.311, 2.606, 4.58], [3.233, 8.922, 3.952], [3.688, 7.84, 0.196], [10.916, 2.324, 7.068], [1.54, 8.14, 7.122], [3.46, 7.058, 5.175], [5.601, 2.542, 2.428]], "O": [[1.177, 4.995, 2.48], [1.342, 3.752, 7.294], [7.446, 3.417, 4.711], [0.736, 7.557, 3.152], [4.476, 1.855, 9.969], [4.629, 8.585, 5.166], [7.822, 7.4, 0.14], [8.482, 2.914, 0.054], [4.024, 2.642, 6.408], [2.089, 2.675, 10.909], [0.932, 5.081, 5.038], [6.816, 9.398, 3.346], [3.468, 10.701, 6.299], [2.752, 1.385, 8.214], [1.201, 8.294, 9.847], [0.752, 0.059, 10.411], [8.702, 0.163, 7.2], [7.426, 9.423, 8.908], [5.795, 4.64, 6.318], [6.761, 3.981, 1.831], [4.238, 9.63, 2.283], [3.69, 9.776, 10.677], [10.888, 1.284, 1.949], [10.403, 7.306, 0.596], [4.43, 3.828, 8.407], [6.051, 10.817, 5.545], [1.706, 10.171, 1.656], [10.043, 9.558, 8.93], [1.479, 2.687, 3.983], [6.149, 7.181, 8.987], [5.999, 0.653, 2.96], [0.763, 5.596, 10.027], [8.775, 7.423, 2.593], [8.937, 5.392, 5.463], [5.267, 9.298, 7.671], [10.033, 3.725, 3.597], [1.886, 8.39, 5.311], [1.581, 9.988, 8.032], [8.97, 5.185, 1.049], [6.392, 10.115, 0.71], [5.237, 6.756, 0.532], [4.909, 3.708, 3.965], [4.264, 3.527, 1.198], [10.228, 2.425, 9.02], [2.06, 6.964, 0.947], [7.345, 7.883, 6.641], [9.536, 2.676, 5.882], [8.292, 0.64, 4.467], [3.252, 6.547, 3.22], [3.703, 1.006, 1.313], [0.068, 9.904, 3.948], [5.547, 1.174, 7.904], [8.365, 0.636, 9.757], [0.983, 0.885, 6.207], [7.686, 2.86, 8.415], [10.085, 7.89, 5.287], [6.371, 5.856, 3.983], [6.943, 5.054, 10.312], [3.237, 5.326, 6.347], [9.93, 9.921, 1.107], [0.954, 6.42, 7.261]], "Si": [[4.81, 9.806, 6.126], [8.715, 2.246, 9.483], [8.728, 10.422, 8.618], [6.93, 10.859, 4.148], [9.044, 3.894, 4.951], [0.671, 9.758, 9.37], [8.992, 6.806, 1.159], [0.84, 6.984, 10.741], [6.145, 4.439, 4.699], [6.614, 8.34, 7.932], [4.298, 4.185, 6.792], [3.218, 10.396, 1.165], [0.475, 8.461, 4.562], [1.554, 5.155, 6.555], [1.803, 6.521, 2.53], [0.26, 10.881, 1.094], [5.814, 10.103, 2.185], [7.716, 4.238, 0.618], [0.758, 4.081, 3.77], [2.154, 0.313, 7.108], [4.242, 2.116, 8.199], [3.576, 2.36, 0.373], [6.493, 6.646, 10.484]], "Y": [[7.443, 1.698, 6.521], [5.446, 10.726, 9.708], [10.712, 1.046, 4.294], [8.04, 7.291, 4.643], [4.869, 5.295, 2.233], [1.031, 3.624, 9.413]]}}, "structure_relaxed_by_dft": {"cubic_cell_side_angstrom": 10.877, "positions_angstrom": {"Li": [[10.171, 8.673, 2.406], [10.009, 6.567, 6.518], [6.415, 4.255, 8.533], [8.24, 9.488, 0.416], [9.887, 2.849, 1.613], [3.281, 2.58, 4.58], [3.259, 8.763, 3.863], [3.705, 7.822, 0.147], [10.841, 2.334, 7.052], [1.518, 8.117, 7.117], [3.422, 7.032, 5.215], [5.571, 2.545, 2.47]], "O": [[1.187, 4.991, 2.439], [1.286, 3.752, 7.25], [7.383, 3.43, 4.723], [0.715, 7.533, 3.141], [4.471, 1.854, 9.941], [4.627, 8.538, 5.136], [7.833, 7.31, 0.073], [8.317, 2.804, 0.08], [3.984, 2.664, 6.411], [2.078, 2.592, 0.065], [0.935, 5.085, 4.985], [6.826, 9.324, 3.335], [3.467, 10.697, 6.259], [2.717, 1.411, 8.203], [1.253, 8.245, 9.77], [0.752, 0.064, 10.345], [8.63, 0.112, 7.117], [7.404, 9.313, 8.868], [5.732, 4.662, 6.349], [6.74, 4.008, 1.896], [4.241, 9.533, 2.259], [3.699, 9.749, 10.599], [10.789, 1.274, 1.926], [10.411, 7.178, 0.522], [4.353, 3.845, 8.421], [6.038, 10.769, 5.508], [1.717, 10.143, 1.64], [10.014, 9.483, 8.856], [1.472, 2.683, 3.936], [6.067, 7.11, 8.937], [5.992, 0.627, 2.928], [0.998, 5.528, 9.936], [8.756, 7.298, 2.531], [8.88, 5.406, 5.442], [5.248, 9.261, 7.628], [9.967, 3.738, 3.567], [1.879, 8.355, 5.303], [1.593, 9.949, 7.977], [8.965, 5.074, 0.959], [6.399, 10.015, 0.69], [5.238, 6.763, 0.573], [4.847, 3.718, 3.994], [4.272, 3.525, 1.214], [10.169, 2.408, 9.034], [2.108, 6.972, 0.96], [7.319, 7.79, 6.613], [9.483, 2.684, 5.857], [8.277, 0.665, 4.418], [3.234, 6.566, 3.258], [3.764, 0.985, 1.35], [0.088, 9.885, 3.902], [5.525, 1.19, 7.862], [8.285, 0.595, 9.668], [0.971, 0.915, 6.179], [7.652, 2.862, 8.357], [9.998, 7.919, 5.258], [6.301, 5.868, 4.0], [6.853, 4.989, 10.269], [3.162, 5.366, 6.377], [9.905, 9.821, 1.056], [0.829, 6.426, 7.229]], "Si": [[4.788, 9.774, 6.086], [8.64, 2.212, 9.445], [8.685, 10.325, 8.54], [6.926, 10.804, 4.117], [8.99, 3.907, 4.932], [0.688, 9.702, 9.315], [8.998, 6.698, 1.091], [0.934, 6.917, 10.656], [6.082, 4.454, 4.729], [6.565, 8.263, 7.887], [4.218, 4.215, 6.808], [3.232, 10.341, 1.157], [0.469, 8.449, 4.549], [1.465, 5.17, 6.532], [1.8, 6.517, 2.528], [0.26, 10.824, 1.079], [5.815, 10.015, 2.163], [7.637, 4.18, 0.622], [0.753, 4.081, 3.727], [2.146, 0.341, 7.071], [4.22, 2.13, 8.186], [3.588, 2.338, 0.415], [6.455, 6.595, 10.433]], "Y": [[7.399, 1.701, 6.481], [5.474, 10.686, 9.654], [10.655, 1.064, 4.265], [7.982, 7.293, 4.576], [4.833, 5.309, 2.254], [1.093, 3.517, 9.383]]}}, "run_times": ["melt and quench on the learned potential PET-MAD-S 1.6 (with VASP's single points, to correct its pressure), 6 runs (100 to 102 atoms): 3,587 to 6,540 s each on 4 vCPUs (AMD EPYC, Intel Xeon).", "r²SCAN+rVV10 relaxation in VASP, 6 runs (100 to 102 atoms): 221 to 1,115 s each on 16 vCPUs (AMD EPYC, Intel Xeon).", "r²SCAN response to a field in VASP, 4 runs (102 atoms): 1,320 to 1,539 s each on 16 vCPUs (AMD EPYC, Intel Xeon).", "r²SCAN+rVV10 force constants in VASP, 4 runs (102 atoms): 397 to 721 s each on 16 vCPUs (AMD EPYC, Intel Xeon).", "r²SCAN+rVV10 elastic constants in VASP, 6 runs (100 to 102 atoms): 611 to 1,401 s each on 16 vCPUs (AMD EPYC, Intel Xeon).", "HSE06 levels in VASP, 4 runs (102 atoms): 133 to 190 s each on 16 vCPUs (AMD EPYC).", "r²SCAN optical spectrum in VASP, 4 runs (102 atoms): 588 to 1,184 s each on 16 vCPUs (AMD EPYC, Intel Xeon)."]}